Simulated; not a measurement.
{"formula": "La2O3", "space_group": "R-3c", "property": "band gap under pressure", "method": {"name": "r²SCAN, from cells of slightly less and more volume with the shape and atoms relaxed, at 0 K", "program": "dft", "known_error": "In our tests of r²SCAN on nine mostly stiff crystals without moments, the gap's dE/d ln V was on average 1.0 eV from the measured one and its dE/dP 7 meV per GPa, though a soft crystal's error per GPa can be many times that."}, "notes": ["The remaining notes are on the crystal's structure and ground state.", "The gap in r²SCAN is typically 20 to 30% too narrow, by our tests."], "caution": "Some of these results are doubtful; see the notes after them.", "values": {"gap_slope_with_pressure_meV_per_GPa": 5.2, "gap_slope_with_log_volume_eV": -0.49, "least_direct_gap_slope_with_log_volume_eV": -1.15, "hydrostatic_bulk_modulus_GPa": 95.9}, "measured": ["Measured on La2O3 (P-3m1): bulk modulus 113 GPa (powder, high-pressure equation of state).", "Measured on La2O3 (P-3m1): bulk modulus 102 GPa (powder, high-pressure X-ray diffraction)."], "structure": {"cell": {"a": 6.251, "c": 15.628}, "sites": [["La", "12c", 0, 0, 0.1374], ["O", "18e", 0.2856, 0, 0.25]], "relaxed_in": "r²SCAN", "starting_structure": "a calculated one from the Alexandria database"}, "ground_state": {"method": "r²SCAN", "program": "dft", "energy_above_hull_meV_per_atom": 51, "band_gap_eV": 4.22, "magnetic_order": "none"}, "notes_on_the_results": {"notes": ["With 2% less and more volume (steps of 0.02 in ln V), and the shape and atoms relaxed, the pressure changes by +1.94 and −1.90 GPa, which is a bulk modulus of 95.9 GPa. Each 1% of volume changes a by 0.14% and c by 0.72%.", "The r²SCAN gap changes by +12 meV when squeezed and by −7 meV when stretched, so dE/d ln V is −0.49 eV and dE/dP is 5.2 meV per GPa. The two sides differ, so that slope is rough.", "The least direct gap changes by +26 meV when squeezed and by −20 meV when stretched, so its dE/d ln V is −1.15 eV and its dE/dP is 12.0 meV per GPa.", "A slope of under 1 eV in the volume is within the method's error, so even its sign is unsure.", "The remaining notes are on the crystal's structure and ground state.", "The crystal lies 51 meV per atom above another structure of this formula, one from the Materials Project in space group P-3m1."]}, "run_times": {"this_property": ["r²SCAN relaxation in a fixed cell, 5 runs (10 atoms, 6×6×6 k-mesh): from 6 s (1 step) to 9 s (3 steps) on 16 vCPUs (AMD EPYC), summing to 37 s.", "r²SCAN single point with band energies, 3 runs (10 atoms, 4×4×4 k-mesh, bands at 38 k-points): 11 s each on 4 vCPUs (AMD EPYC), summing to 33 s.", "Together these used 12 vCPU-minutes."]}}